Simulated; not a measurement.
{"formula": "FeOF", "space_group": "I4_1/a", "property": "relaxed structure and formation energy", "method": {"name": "r²SCAN+U (U = 2.5 eV on Fe)", "program": "dft", "known_error": "On oxides and halides with a U in our tests, it missed measured formation enthalpies by 0.03 eV per atom and volumes by 1% on average. Its competing phases and elements may have used any of our builds. Put on one zero, their energies agreed within 0.13 meV per atom in nine of ten, but about one magnetic run in fifty ended in another state."}, "notes": ["A learned potential took the relaxation's first steps, and DFT finished it. No distortion of lower symmetry was looked for, except any that an order of spins or orbitals brings, so the crystal may be unstable against one.", "The hull is built from a list of measured and predicted phases of these elements, in the same method. Most of those were relaxed by a learned potential and then loosely by DFT, which in a few left the potential's cell as it was.", "The energies of the metals with a U, and of O₂, F₂ and Cl₂, each have a shift that is fitted to measured formation enthalpies.", "In our tests on fluorides of Cr and Co, the method favoured the metal's higher valence by about 0.2 eV per metal atom, which bears on the energy above the hull.", "The formation energy is relative to Fe's fitted energy, O₂'s fitted energy and F₂'s fitted energy.", "The relaxed crystal is itself among the listed phases, one from the Materials Project.", "In our tests on oxides, the gap in r²SCAN with a U missed measured ones by 0.5 eV on average, and was about as often too wide as too narrow.", "r²SCAN+U can choose the wrong magnetic order, or give one to a crystal that really has none."], "structure": {"origin_choice": 2, "cell": {"a": 9.38, "c": 6.074}, "sites": [["Fe", "16f", 0.0116, 0.0143, 0.2333], ["O", "16f", 0.0958, 0.4017, 0.9955], ["F", "16f", 0.099, 0.4032, 0.504]], "relaxed_in": "r²SCAN+U (U = 2.5 eV on Fe)", "before_relaxation": {"source": "a calculated one from the Materials Project", "space_group": "I4_1/a", "origin_choice": 2, "cell": {"a": 9.398, "c": 6.105}, "sites": [["Fe", "16f", 0.0083, 0.0123, 0.2338], ["O", "16f", 0.0954, 0.4023, 0.9944], ["F", "16f", 0.0984, 0.4038, 0.5042]]}}, "values": {"formation_energy_eV_per_atom": -2.109, "energy_above_hull_meV_per_atom": 10, "band_gap_eV": 2.65, "gap_is_direct": false, "least_direct_gap_eV": 2.71, "density_g_per_cm3": 4.52, "volume_Å3_per_atom": 11.13, "magnetic_order": "antiferromagnetic", "kind_of_order_is_decided_in_this_method": true, "net_moment_μB_per_formula_unit": 0.0, "dimensions_of_bonding": 3, "is_polar": false, "nearest_neighbours_Å": {"Fe–O": 1.86, "Fe–F": 2.07}, "neighbours": {"Fe": "3 O (1 at 1.86, 1 at 1.92 and 1 at 1.93 Å) and 3 F (1 at 2.07, 1 at 2.09 and 1 at 2.19 Å) [FeO₃F₃ octahedron, uneven bonds, angles 77 to 100°]", "O": "3 Fe (1 at 1.86, 1 at 1.92 and 1 at 1.93 Å)", "F": "3 Fe (1 at 2.07, 1 at 2.09 and 1 at 2.19 Å)"}, "shortest_distances_of_other_pairs_Å": {"Fe–Fe": 2.85}, "lowest_mixture_of_other_formulas": [{"formula": "Fe2O3", "space_group": "R-3c", "share_of_atoms": 0.556, "formation_energy_eV_per_atom": -1.703, "structure_is_from": "the Materials Project"}, {"formula": "FeF3", "space_group": "R-3c", "share_of_atoms": 0.444, "formation_energy_eV_per_atom": -2.638, "structure_is_from": "the Materials Project"}], "energy_above_that_mixture_meV_per_atom": 10}, "measured": ["Measured on FeOF (rutile, P42/mnm): density 4.58 g/cm³ (X-ray density, X-ray cell).", "Measured on FeOF (rutile, P42/mnm): density 4.56 g/cm³ (X-ray density, X-ray cell)."], "notes_on_the_results": {"notes": ["Through its 3 O and 3 F, Fe shares edges with 2 Fe, and corners with 8 Fe (Fe–O/F–Fe 124 to 137°).", "Another structure of this formula, one from the Materials Project in space group P4_2/m, lies 8 meV per atom below the crystal. That structure has a formation energy of −2.116 eV per atom and 10.9 Å³ per atom, and is listed with 12 atoms in its primitive cell. On its own mesh of k-points, that structure's gap is 2.8 eV in r²SCAN+U (a full calculation may find another magnetic order, and a gap that differs by about 1 eV).", "Occupations of the d shells' natural orbitals, out of 1 for each spin, with U = 2.5 eV on Fe: Fe, majority 1.00, 0.99 × 4 and minority 0.25, 0.24, 0.12 × 2, 0.07.", "The band gap is indirect, from the zone-boundary point k = (1, 0, 0) to Γ. The least direct gap lies at the zone-boundary point k = (1, 0, 0). Here k is in the reciprocal axes of the conventional cell."]}, "run_times": {"relaxation_and_ground_state": ["The learned potential PET-OMat, first guess at the structure, which DFT may not use (24 atoms): 13 s on 4 vCPUs (Intel Xeon).", "r²SCAN+U single point, 10 runs (24 atoms, 32 k-points): from 10 s to 47 s (both of those: spin-polarised, light settings) on 4 vCPUs (Intel Xeon), summing to 3.9 min.", "r²SCAN+U single point, 20 runs (spin-polarised): from 7 s (24 atoms, 32 k-points, light settings) to 29 s (24 atoms, 160 k-points) on 16 vCPUs, summing to 4.3 min.", "r²SCAN+U relaxation, 2 runs (24 atoms, 32 k-points, spin-polarised): 13 s (8 steps) and 17 s (6 steps) on 16 vCPUs (Intel Xeon).", "r²SCAN+U single point with band energies, 2 runs (24 atoms, 160 k-points, spin-polarised): 19 s (bands at 12 k-points) and 52 s (bands at 78 k-points) on 16 vCPUs (Intel Xeon).", "Together these used 1.9 vCPU-hours."]}}